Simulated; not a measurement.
{"formula": "Ba3AlSe4Cl", "space_group": "Pnma", "property": "effective masses", "method": {"name": "r²SCAN+rVV10 without spin–orbit coupling or phonons, as the bare bands' conductivity masses, averaged over each edge's carriers at 300 K", "program": "The DFT code and BoltzTraP2 26.3.1", "known_error": "In our tests against HSE06 with spin–orbit coupling, r²SCAN's mean masses were 8% off for the electrons of 12 semiconductors and 13% off for the holes of nine, which were mostly too light."}, "notes": ["A carrier's mass is the harmonic mean over directions.", "The distance to the next band is the least at one k-point, among the states within 0.1 eV of the edge.", "Spin–orbit coupling splits a degenerate valence top, and can make the holes' density-of-states mass lighter.", "Coordinates of k are in the reciprocal axes of the conventional cell.", "The remaining notes are on the crystal's structure and ground state.", "The gap in r²SCAN+rVV10 is typically 20 to 30% too narrow, by our tests."], "structure": {"cell": {"a": 12.671, "b": 9.872, "c": 8.732}, "sites": [["Ba", "4c", 0.0107, 0.25, 0.085], ["Ba", "8d", 0.1699, 0.0203, 0.5814], ["Al", "4c", 0.392, 0.25, 0.8132], ["Se", "4c", 0.2089, 0.25, 0.8654], ["Se", "4c", 0.4933, 0.25, 0.0399], ["Se", "8d", 0.0744, 0.5451, 0.1888], ["Cl", "4c", 0.2702, 0.25, 0.3386]], "relaxed_in": "r²SCAN+rVV10", "starting_structure": "a measured one from the Crystallography Open Database"}, "values": {"electron_mass_mₑ": 0.93, "electron_masses_by_direction_mₑ": {"along b": 0.86, "along a": 0.88, "along c": 1.1}, "electron_density_of_states_mass_mₑ": 0.86, "effective_density_of_conduction_states_at_300_K_per_cm3": 2e+19, "conduction_bottom_at": "Γ", "distance_to_the_next_conduction_band_eV": 0.11, "hole_mass_mₑ": 1.3, "hole_masses_by_direction_mₑ": {"along b": 0.75, "along c": 1.3, "along a": 4.4}, "hole_density_of_states_mass_mₑ": 3.2, "effective_density_of_valence_states_at_300_K_per_cm3": 1.4e+20, "valence_top_at": "zone-boundary point k = (0.5, 0, 0.5)", "distance_to_the_next_valence_band_eV": 0.0}, "ground_state": {"method": "r²SCAN+rVV10", "program": "dft", "energy_above_hull_meV_per_atom": 0, "magnetic_order": "none"}, "notes_on_the_results": {"notes": ["Two bands meet at the valence top, to within 5 meV."]}, "run_times": {"this_property": ["r²SCAN+rVV10 single point with band energies, 7 runs (36 atoms, 12 k-points): from 9 s (bands at 1 k-point) to 2.9 min (bands at 320 k-points) on 16 vCPUs, summing to 10 min.", "BoltzTraP2, band interpolation and Boltzmann transport (36 atoms, 13 bands, 447 irreducible k-points): 7 s on 4 vCPUs (Intel Xeon).", "Together these used 2.7 vCPU-hours."]}}